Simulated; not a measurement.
{"formula": "Pd2PtAu8", "space_group": "C2/m", "property": "orbital make-up of the electronic states", "method": {"name": "r²SCAN, with Löwdin's projections of the states", "program": "our DFT code", "known_error": "In our tests on 61 crystals, our DFT code and VASP agreed within 0.05 eV on a centre and 1 point on a share nine times in ten, but another choice of orbitals often changes a share by 10 to 60% of itself, and typically moves a centre by 0.1 eV, or by 0.3 for an early metal's d and 0.7 for a metal's p."}, "notes": ["Our DFT code projects the states on free atoms' orbitals, made orthogonal by Löwdin's method, and our own script averages over energy, so counts and shares are approximate.", "A shell's centre is the mean energy of the middle 80% of its filled states, over all its element's atoms, and its marks are the means around their 10% and 90% points. Its count includes its share of the bonds, so a formally empty shell has one too.", "Energies are from the Fermi level, and states are counted down to −12 eV. A shell may have gaps between its marks, so its centre is a mean and needn't be a level. Weight in a distant band can pull a mark far out, and the centre too.", "Densities of states are of both spins, and are converged to about 5%, except beside narrow peaks and in dips. Those at the Fermi level are averaged over about 0.1 eV, so beside a steep edge they take in its tail.", "These states are calculated without spin–orbit coupling, which would split Au 5d and Pt 5d."], "caution": "Some of these results are doubtful; see the notes after them.", "structure": {"cell": {"a": 14.613, "b": 4.09, "c": 6.4, "beta": 105.17}, "sites": [["Pd", "4i", 0.2732, 0, 0.3635], ["Pt", "2a", 0, 0, 0], ["Au", "4i", 0.0933, 0, 0.4549], ["Au", "4i", 0.1816, 0, 0.9096], ["Au", "4i", 0.3614, 0, 0.8131], ["Au", "4i", 0.4546, 0, 0.2697]], "relaxed_in": "r²SCAN", "starting_structure": "a calculated one from the Alexandria database"}, "values": {"filled_shells": {"Pd 4d": {"electrons_per_atom": 9.5, "centre_eV": -2.13, "lower_mark_eV": -4.8, "upper_mark_eV": -0.8}, "Pt 5d": {"electrons_per_atom": 9.2, "centre_eV": -2.38, "lower_mark_eV": -5.5, "upper_mark_eV": -0.8}, "Au 5d": {"electrons_per_atom": 9.7, "centre_eV": -4.18, "lower_mark_eV": -6.1, "upper_mark_eV": -1.8}}, "states_at_the_fermi_level_per_eV_per_atom": 0.28, "mean_states_per_eV_per_atom_in_ranges_from_the_fermi_level": {"−1.5 to 0 eV": 1.06, "−0.3 to 0 eV": 0.31, "0 to 0.3 eV": 0.28, "0 to 1.5 eV": 0.28}, "shares_at_the_fermi_level_percent": {"Pd 4d": 21, "Au 5d": 21, "Pt 5d": 12, "the rest": 46}, "states_at_the_fermi_level_per_eV_per_atom_of_its_element": {"Pd 4d": 0.33, "Pt 5d": 0.36, "Au 5d": 0.082}}, "ground_state": {"method": "r²SCAN", "program": "our DFT code", "energy_above_hull_meV_per_atom": 18, "magnetic_order": "none"}, "notes_on_the_results": {"notes": ["Within 1.5 eV of the Fermi level the density of states, per eV and atom and averaged over about 0.1 eV, is highest (2.13) at −1.00 eV. Within 1.5 eV of the Fermi level it is lowest (0.26) at +1.40 eV.", "The rest of the states lies in shells that aren't named, such as most elements' outer s, or in no orbital, as between the atoms. At the Fermi level it is so large that the named shells are a poor description. Most metals' empty p shells aren't projected on, so their neighbours' counts and shares take in part of that weight."]}, "run_times": {"this_property": ["Our DFT code, r²SCAN single point with density of states (11 atoms, 486 k-points, 3,179-point k-mesh for the density of states): 91 s on 16 vCPUs (AMD EPYC)."]}}